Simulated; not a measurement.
{"material": "amorphous La₀.₉Si₀.₁O₁.₅₅ on Si₃Ge", "family": "amorphous insulators on silicon, germanium and other cubic channels", "design": {"channel": "Si3Ge", "host": "La", "guest": "Si", "share": 0.1, "nitrogen": 0}, "what": "one cell of amorphous La₀.₉Si₀.₁O₁.₅₅", "formula": "La34O59Si4", "method": "Quenched from the melt with the learned potential PET-MAD, which also gave the vibrations, and relaxed with its cell in r²SCAN (our DFT code). The gap with vibrations is from one snapshot, so its difference from the gap at rest is noisy. A gap is at Γ. It passes over one filled level for every 20 anions, and up to as many empty ones that are spread over fewer than ten atoms. The optical permittivity is from r²SCAN in VASP.", "check_against_measurements": {"summary": "This method failed its check, against internal photoemission from one group on 12 channels and photoemission from seven groups on silicon. Between channels, a change in the insulator's conduction edge over the channel's valence edge was 0.68 eV off (root mean square), where 0.5 was allowed and predicting no change gives 0.70. A change of insulator was 0.69 eV off for electrons, against 0.64, and 0.87 for holes, against 0.92. Without silica, both were about twice as far off as predicting no change. Against internal photoemission, the conduction edges of insulators other than silica lay 0.5 eV too low on silicon, on average, and 0.5 eV too high on germanium. Barriers for holes were 0.7 eV too high on average, and Al₂O₃'s and HfO₂'s on silicon 0.9 to 2.3 eV too high. Nine of the alloy channels weren't compared, SiGe among them. The channel's gap, which the barrier for electrons subtracts, is unchecked, as are the density, the permittivity and the bonds.", "properties": {}}, "caveats": ["By our own rule, a cell is partly crystallised if its cations' strongest Bragg peak is over half a perfect crystal's. Glassy ones have 0.15 to 0.4 of it, and some lie between.", "The hybrid's gaps of these glasses can miss those of real films by about 2 eV either way. Silica's is 9.9 eV against a measured 8.9 (Afanas'ev and Stesmans, 2000)."], "quench_ps": 14.1, "partly_crystallised": false, "density_g_cm3": 5.866, "optical_permittivity_zz": 3.959, "gap_ev": {"r2scan": 3.863, "hse06": 4.859, "dielectric_dependent_pbe0": 5.617, "dielectric_dependent_pbe0_with_vibrations": 5.399}, "cations": {"La": {"anions_around": 6.5, "median_bond_angstrom": 2.471}, "Si": {"anions_around": 4.0, "median_bond_angstrom": 1.635}}, "largest_force_left_ev_angstrom": 0.062, "structure_from_learned_potential": {"lattice_angstrom": [[11.684, 0.0, 0.0], [0.0, 11.684, 0.0], [0.0, 0.0, 11.684]], "sites_fractional": [["La", 0.4136, 0.381, 0.8539], ["O", 0.3863, 0.1307, 0.4833], ["La", 0.2866, 0.1695, 0.662], ["O", 0.7458, 0.5819, 0.9074], ["O", 0.9338, 0.9973, 0.7275], ["O", 0.2651, 0.9866, 0.1078], ["La", 0.749, 0.9752, 0.6137], ["La", 0.3606, 0.4202, 0.2091], ["La", 0.925, 0.1095, 0.2749], ["La", 0.6104, 0.5918, 0.6346], ["La", 0.2967, 0.1228, 0.3018], ["La", 0.6029, 0.6484, 0.3208], ["La", 0.7982, 0.3877, 0.8658], ["O", 0.8699, 0.9971, 0.0968], ["O", 0.1023, 0.7349, 0.8641], ["O", 0.5774, 0.817, 0.9219], ["Si", 0.7471, 0.2466, 0.5636], ["O", 0.6022, 0.9121, 0.4946], ["La", 0.8284, 0.587, 0.1058], ["O", 0.9781, 0.2829, 0.8826], ["O", 0.5144, 0.9319, 0.1652], ["O", 0.3207, 0.923, 0.3681], ["O", 0.9587, 0.6421, 0.2638], ["O", 0.7237, 0.2067, 0.96], ["La", 0.1142, 0.3547, 0.4173], ["O", 0.7466, 0.6378, 0.4602], ["La", 0.8975, 0.098, 0.92], ["Si", 0.6434, 0.877, 0.8168], ["O", 0.4611, 0.7127, 0.6013], ["La", 0.4196, 0.907, 0.577], ["O", 0.1254, 0.284, 0.6106], ["O", 0.8179, 0.3924, 0.0669], ["O", 0.9585, 0.3398, 0.2856], ["O", 0.2551, 0.5101, 0.8577], ["O", 0.4025, 0.6339, 0.2819], ["La", 0.4043, 0.9365, 0.9475], ["O", 0.2376, 0.2686, 0.8323], ["O", 0.0915, 0.0057, 0.9179], ["O", 0.1598, 0.0209, 0.6012], ["Si", 0.0293, 0.5991, 0.5963], ["La", 0.1002, 0.4058, 0.7762], ["O", 0.6119, 0.3614, 0.8246], ["O", 0.0122, 0.9117, 0.2855], ["O", 0.1575, 0.683, 0.3766], ["La", 0.5431, 0.6166, 0.9758], ["O", 0.3176, 0.8952, 0.7784], ["O", 0.4246, 0.1328, 0.9113], ["La", 0.8727, 0.791, 0.3938], ["O", 0.7852, 0.1944, 0.6885], ["O", 0.1637, 0.5683, 0.6303], ["La", 0.1095, 0.8975, 0.7512], ["O", 0.8839, 0.7676, 0.0213], ["O", 0.7161, 0.791, 0.735], ["O", 0.5556, 0.9552, 0.7399], ["O", 0.3057, 0.4039, 0.4095], ["O", 0.0255, 0.1605, 0.1004], ["O", 0.6949, 0.479, 0.2588], ["La", 0.8264, 0.4506, 0.4057], ["O", 0.8624, 0.2526, 0.4837], ["O", 0.6536, 0.1551, 0.5148], ["O", 0.9961, 0.527, 0.9653], ["O", 0.515, 0.5229, 0.479], ["La", 0.711, 0.8824, 0.0898], ["O", 0.3576, 0.7283, 0.9973], ["La", 0.8945, 0.6956, 0.8357], ["La", 0.9918, 0.1304, 0.589], ["La", 0.4937, 0.3138, 0.4793], ["O", 0.6945, 0.3753, 0.5596], ["La", 0.351, 0.8151, 0.2004], ["La", 0.5987, 0.0243, 0.3344], ["O", 0.6537, 0.6846, 0.1272], ["La", 0.2076, 0.1525, 0.9973], ["O", 0.4401, 0.2874, 0.6724], ["La", 0.1723, 0.6146, 0.0006], ["O", 0.8887, 0.9849, 0.4769], ["La", 0.3243, 0.6068, 0.4723], ["O", 0.4768, 0.5736, 0.7885], ["O", 0.9504, 0.5462, 0.7038], ["La", 0.5981, 0.1642, 0.8156], ["O", 0.1448, 0.5165, 0.2094], ["O", 0.1139, 0.1503, 0.3838], ["O", 0.2354, 0.2797, 0.155], ["O", 0.1468, 0.7347, 0.1645], ["O", 0.9983, 0.7356, 0.5833], ["O", 0.4858, 0.4325, 0.0518], ["La", 0.1398, 0.885, 0.4461], ["O", 0.4717, 0.2579, 0.2735], ["O", 0.0002, 0.518, 0.4856], ["O", 0.7246, 0.8553, 0.2899], ["La", 0.3119, 0.6846, 0.7527], ["La", 0.6552, 0.298, 0.1391], ["La", 0.0189, 0.3559, 0.1018], ["O", 0.7251, 0.1488, 0.2501], ["Si", 0.099, 0.6402, 0.2593], ["O", 0.2526, 0.7878, 0.5766], ["O", 0.7263, 0.9742, 0.8725], ["La", 0.0407, 0.8955, 0.0885]]}, "structure_after_r2scan": {"lattice_angstrom": [[12.259, -0.213, -0.207], [-0.213, 11.419, 0.12], [-0.207, 0.12, 11.696]], "sites_fractional": [["La", 0.4262, 0.3733, 0.8553], ["O", 0.3723, 0.122, 0.4932], ["La", 0.2784, 0.1584, 0.6719], ["O", 0.7695, 0.6005, 0.9024], ["O", 0.9566, 0.9648, 0.7853], ["O", 0.3301, 0.0306, 0.1574], ["La", 0.7046, 0.9189, 0.5337], ["La", 0.3705, 0.4212, 0.213], ["La", 0.9151, 0.0628, 0.3227], ["La", 0.6177, 0.5974, 0.6201], ["La", 0.2593, 0.13, 0.3244], ["La", 0.6105, 0.7106, 0.3029], ["La", 0.8282, 0.4033, 0.8726], ["O", 0.9098, 0.0303, 0.127], ["O", 0.0586, 0.75, 0.9136], ["O", 0.5246, 0.7845, 0.8526], ["Si", 0.7324, 0.1968, 0.5317], ["O", 0.5275, 0.887, 0.3961], ["La", 0.8373, 0.6077, 0.1063], ["O", 0.9411, 0.2542, 0.7788], ["O", 0.5242, 0.8991, 0.1419], ["O", 0.2801, 0.9159, 0.3873], ["O", 0.9985, 0.6545, 0.2262], ["O", 0.7603, 0.1977, 0.9344], ["La", 0.105, 0.3746, 0.4579], ["O", 0.7134, 0.7209, 0.4917], ["La", 0.9306, 0.1035, 0.9307], ["Si", 0.6129, 0.8737, 0.791], ["O", 0.4691, 0.7117, 0.5858], ["La", 0.4113, 0.9157, 0.5445], ["O", 0.1195, 0.2633, 0.6229], ["O", 0.7949, 0.4095, 0.0821], ["O", 0.9649, 0.3714, 0.3095], ["O", 0.2674, 0.5234, 0.8561], ["O", 0.4107, 0.6403, 0.2843], ["La", 0.4413, 0.9533, 0.9603], ["O", 0.2566, 0.2724, 0.8348], ["O", 0.1114, 0.9995, 0.9823], ["O", 0.1381, 0.0094, 0.6291], ["Si", 0.9888, 0.5778, 0.614], ["La", 0.1006, 0.3799, 0.7964], ["O", 0.634, 0.3777, 0.8727], ["O", 0.0187, 0.8928, 0.316], ["O", 0.1649, 0.6543, 0.3866], ["La", 0.5921, 0.5944, 0.9537], ["O", 0.3046, 0.0302, 0.835], ["O", 0.5008, 0.1635, 0.9517], ["La", 0.8863, 0.7378, 0.3962], ["O", 0.7543, 0.1163, 0.646], ["O", 0.1065, 0.5146, 0.6208], ["La", 0.1529, 0.9015, 0.8125], ["O", 0.8647, 0.8061, 0.019], ["O", 0.7054, 0.8044, 0.7264], ["O", 0.5536, 0.96, 0.6951], ["O", 0.3003, 0.3944, 0.4274], ["O", 0.0686, 0.2404, 0.9826], ["O", 0.7718, 0.5919, 0.2981], ["La", 0.8088, 0.4145, 0.3809], ["O", 0.8471, 0.2105, 0.4651], ["O", 0.6372, 0.1244, 0.4571], ["O", 0.0201, 0.4849, 0.9754], ["O", 0.5251, 0.507, 0.4711], ["La", 0.7264, 0.9209, 0.0987], ["O", 0.3027, 0.7851, 0.929], ["La", 0.8873, 0.7513, 0.8191], ["La", 0.9679, 0.1093, 0.6314], ["La", 0.4889, 0.3002, 0.4917], ["O", 0.6891, 0.3281, 0.5497], ["La", 0.3514, 0.8354, 0.2285], ["La", 0.5384, 0.066, 0.2784], ["O", 0.6615, 0.6958, 0.1096], ["La", 0.2375, 0.1517, 0.0036], ["O", 0.4623, 0.2608, 0.6915], ["La", 0.1758, 0.6219, 0.9904], ["O", 0.8865, 0.9502, 0.5008], ["La", 0.3504, 0.595, 0.4641], ["O", 0.496, 0.5495, 0.7708], ["O", 0.9224, 0.5467, 0.7298], ["La", 0.6217, 0.1648, 0.7936], ["O", 0.1725, 0.5199, 0.1984], ["O", 0.0881, 0.1623, 0.3771], ["O", 0.2325, 0.2808, 0.1683], ["O", 0.185, 0.7435, 0.17], ["O", 0.9942, 0.7209, 0.5967], ["O", 0.4832, 0.439, 0.0539], ["La", 0.1233, 0.8586, 0.4954], ["O", 0.4685, 0.2629, 0.2866], ["O", 0.9243, 0.5271, 0.498], ["O", 0.7602, 0.8646, 0.2935], ["La", 0.3586, 0.6851, 0.7648], ["La", 0.6402, 0.279, 0.0669], ["La", 0.0469, 0.3593, 0.1337], ["O", 0.6852, 0.1143, 0.1855], ["Si", 0.1291, 0.6404, 0.2535], ["O", 0.2639, 0.8008, 0.6273], ["O", 0.6523, 0.9614, 0.8941], ["La", 0.0283, 0.8698, 0.1109]]}, "run_times": ["r²SCAN and HSE06 on the channel's crystal in our DFT code (8 atoms): 120 s on 16 vCPUs (Intel Xeon).", "melt, quench and vibrations of the glass with PET-MAD, 6 runs (97 atoms): 786 to 857 s each on 4 vCPUs (Intel Xeon).", "r²SCAN relaxation of the glass in our DFT code, 6 runs (97 atoms): 129 to 767 s each on 16 vCPUs (AMD EPYC, Intel Xeon).", "levels of the glass in our DFT code, once with HSE06 and twice with dielectric-dependent PBE0, 6 runs (97 atoms): 252 to 488 s each on 16 vCPUs (AMD EPYC, Intel Xeon).", "melt and quench of the insulator on the channel with PET-MAD, 10 runs (206 atoms): 601 to 1,225 s each on 16 vCPUs (AMD EPYC, Intel Xeon).", "r²SCAN relaxation of the stack in our DFT code, 10 runs (206 atoms): 216 to 392 s each on 16 vCPUs (AMD EPYC, Intel Xeon)."]}